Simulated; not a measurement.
{"formula": "ZnNiF4", "space_group": "Cmmm", "property": "lattice thermal conductivity", "of": {"temperature_K": 600}, "method": {"name": "the phonons' Boltzmann equation with three-phonon, four-phonon and isotope scattering but none by spins, and wave-like tunnelling between branches, on forces from r²SCAN+U", "program": "The DFT code, phono3py 4.13 and FourPhonon 1.3, with our own scripts for the force constants", "known_error": "In our tests near 300 K, some in PBEsol, crystals that were too anharmonic for this method or had imaginary modes came out at 0.3 to 4 times the measured value."}, "notes": ["The crystal is taken as perfectly ordered, and any mixing of its elements on one kind of site, as in a solid solution, would usually lower the conductivity, and greatly if their masses differ widely.", "An element's sites are numbered in the order in which the structure lists them.", "Wavevectors q are in the reciprocal axes of the conventional cell.", "The remaining notes are on the crystal's structure and ground state.", "In our tests on five chlorides and bromides, the gap in r²SCAN with a U was up to 1.5 eV too narrow. We have tested no fluoride, whose gap may be several eV too narrow.", "r²SCAN+U can choose the wrong magnetic order, or give one to a crystal that really has none."], "caution": "Some of these results are doubtful; see the notes after them.", "structure": {"cell": {"a": 6.63, "b": 6.62, "c": 3.101}, "sites": [["Zn", "2a", 0, 0, 0], ["Ni", "2c", 0.5, 0, 0.5], ["F", "4g", 0.3048, 0, 0], ["F", "4j", 0, 0.1981, 0.5]], "relaxed_in": "r²SCAN+U (U = 2.4 eV on Ni)", "starting_structure": "a calculated one from the Open Quantum Materials Database"}, "values": {"conductivity_W_per_m_K": null}, "ground_state": {"method": "r²SCAN+U", "program": "dft", "energy_above_hull_meV_per_atom": 2, "magnetic_order": "antiferromagnetic"}, "notes_on_the_results": {"notes": ["The conductivity isn't settled, since in displacements as large as thermal motion's at 600 K the cubic forces are 30.2% of the harmonic ones, and we trust force constants of the lattice at rest only up to 30%. Its phonons' widths are on average 5.2% of their frequencies. The fitted force constants give no imaginary phonon.", "The solution itself came to 4.88 W/(m K), as a mean over directions. That and the figures below may be far off, and count as no values. In our tests, crystals that were too anharmonic mostly came out at 0.4 to 0.9 times their measured conductivities, but CuI at 4 times. The force constants were fitted to the forces in 76 randomly displaced supercells, with Born charges found by perturbation theory with PBEsol+U, on the crystal as relaxed in that, with a U of 6.2 eV on Ni.", "By direction, the solution came to 3.95 W/(m K) along a, 4.29 along b and 6.41 along c.", "The forces are those of the antiferromagnetic state that was calculated, at 0 K. Its spins then have less symmetry than the crystal, so the fit averages the force constants over their domains, and misses the harmonic forces by 0.7%. Heat that the spins carry is left out, and so is their scattering of phonons. That scattering would lower the lattice's part, above all where the spins are disordered. In our test at 300 K, MnF₂, MnO and MnTe, and NiO and Fe₂O₃ with a U, came out at 0.7 to 1.4 times their measured conductivities, but Cr₂O₃ at 3.4 times.", "The heat capacity is 3.50 MJ/(m³ K). In displacements as large as classical thermal motion's, the cubic forces are 30% of the harmonic ones. The strongest bonds set that figure, which says little of a loosely held atom. Over all the modes, most of which carry little heat, the phonons' widths are on average 5.2% of their frequencies. Four-phonon collisions make 18% of the scattering of those that carry the heat.", "Half of the heat is carried by phonons below 96 cm⁻¹, and nine tenths below 224, in a spectrum that reaches 537. Half is carried by free paths of over 6.7 nm, in modes that hold 3.2% of the heat capacity. Half is carried by phonons that are faster than 2.8 km/s, and half by those that live longer than 2.0 ps. These medians follow whichever modes still carry the heat, so more scattering can raise them.", "By frequency, in steps of 50 cm⁻¹ from zero, the shares of the heat are 23, 31, 21, 11, 7 and 3%, with 5% above 300. By branch, counted from the lowest at each wavevector, the first 6 carry 26, 25, 11, 13, 5 and 3%, and the other 12 together 17%.", "These are the 8 modes with the largest shares of the heat on this mesh of 2,142 wavevectors, each with its number of equivalent wavevectors, its frequency, speed and lifetime, and their joint share: branch 3 at q = (0, 0, 1/17), ×2, 42 cm⁻¹, 6.6 km/s, 17 ps, 1.8%; branch 1 at q = (1/7, 1/9, 1/17), ×8, 31 cm⁻¹, 2.8 km/s, 22 ps, 1.3%; branch 2 at q = (0, 1/9, 1/17), ×4, 30 cm⁻¹, 3.5 km/s, 25 ps, 1.2%; branch 2 at q = (0, 1/9, 0), ×2, 16 cm⁻¹, 2.9 km/s, 70 ps, 1.1%; branch 2 at q = (0, 0, 1/17), ×2, 19 cm⁻¹, 3.0 km/s, 46 ps, 1.0%; branch 2 at q = (1/7, 0, 0), ×2, 21 cm⁻¹, 2.9 km/s, 41 ps, 1.0%; branch 1 at q = (0, 0, 1/17), ×2, 18 cm⁻¹, 2.9 km/s, 48 ps, 1.0%; branch 2 at q = (1/7, 1/9, 0), ×4, 38 cm⁻¹, 5.1 km/s, 8.1 ps, 0.9%. The modes nearest Γ also stand for the longer waves that the mesh misses, so their shares, and those of the lowest frequencies, depend on the mesh. The four-phonon rates are sampled at random, so the lifetime and share of a mode that is scattered mostly that way can be far off.", "It would be 23% higher without four-phonon scattering, the same with one isotope of each element, and 1% lower by relaxation times, which treat every collision as resisting the flow. Tunnelling between modes gives 10% of it, or 0.48 W/(m K), which is left out of the shares of the heat above. Our own correction for the longest sound waves, which phono3py's mesh samples poorly, gives 6% of the conductivity. In grains of 100 nm, whose walls scatter every phonon, it is 4.26 W/(m K), or 87% as much. That includes 0.49 W/(m K) of tunnelling, which was calculated again with the walls' scattering added to the modes' widths. Of the heat in those grains, tunnelling aside, half is carried below 105 cm⁻¹ and nine tenths below 241, and the lowest three branches carry 57%. With tunnelling, the conductivity within such a grain is 3.50 W/(m K) along a, 3.69 along b and 5.58 along c. Tunnelling isn't calculated again for the mean values without four-phonon scattering and with one isotope of each element, but is held at 0.48 W/(m K).", "By the fitted force constants, the lowest optical mode at Γ is 59 cm⁻¹, with 100% of its kinetic energy on F (51% on F2 and 49% on F1); and the lowest mode of the waves that double the cell, at q = (1, 0, 1/2), is 75 cm⁻¹, moving the atoms mostly along b, with 60% of its kinetic energy on Zn and 40% on F (25% on F1 and 14% on F2). A mode can be low because its atoms are heavy, so these shares needn't show which atom is held most loosely.", "At 600 K its phonons are strongly damped. Heat then also shifts their frequencies, which is left out, and can change the value by a third or more.", "A separate calculation of its harmonic spectrum, by frozen waves, found no imaginary mode at its own wavevectors."]}, "run_times": {"this_property": ["Drawing of randomly displaced supercells: 1 s on 4 vCPUs (AMD EPYC).", "r²SCAN+U single point, 72 runs (spin-polarised): from 9 s (60 atoms, 4 k-points) to 29 s (60 atoms, 12 k-points) on 16 vCPUs (AMD EPYC), summing to 20 min.", "r²SCAN+U single point, 8 runs (spin-polarised): from 23 s (48 atoms, 4 k-points) to 33 s (36 atoms, 9 k-points) on 4 vCPUs (AMD EPYC), summing to 3.5 min.", "PBEsol+U single point, 2 runs (12 atoms, spin-polarised): 7 s (64 k-points) and 16 s (256 k-points) on 4 vCPUs (AMD EPYC).", "PBEsol+U relaxation (12 atoms, 64 k-points, spin-polarised, 6 steps): 14 s on 4 vCPUs (AMD EPYC).", "PBEsol+U single point with band energies (12 atoms, 256 k-points, bands at 133 k-points, spin-polarised): 14 s on 16 vCPUs (AMD EPYC).", "PBEsol+U single point with band energies (12 atoms, 256 k-points, bands at 5 k-points, spin-polarised): 11 s on 4 vCPUs (AMD EPYC).", "PBEsol+U DFPT permittivity and Born charges with their ground state (12 atoms, 64 k-points, further k-points of its own for the field's response, spin-polarised): 17 s on 16 vCPUs (AMD EPYC).", "phono3py and FourPhonon, phonon Boltzmann transport with three-phonon scattering and randomly sampled four-phonon processes, after a fit of force constants to given forces (6 atoms, 2,142 three-phonon q-points): 7.6 min on 16 vCPUs (AMD EPYC).", "Together these used 7.7 vCPU-hours."]}}